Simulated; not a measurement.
{"formula": "SmAu2In", "space_group": "Fm-3m", "property": "surface energy and work function", "of": {"face": "(1 0 0)", "terminations": ["SmIn, with 2 Au at 1.76 Å beneath it as cut", "2 Au, with SmIn at 1.76 Å beneath it as cut"]}, "method": {"name": "r²SCAN on a slab", "program": "our DFT code", "known_error": "In our r²SCAN tests, work functions were 0.2 eV too low on average and up to 0.7 (37 faces of 16 crystals), and five elements' mean surface energies within 21% of measurement; compounds' are untested."}, "notes": ["The surface stress is rough: in our test on one face of a metal, it went from 0.8 to 1.9 N/m with the mesh and the thickness.", "The cut breaks 16.2 Au–In (3.04 Å), 16.2 Sm–Au (3.04 Å), 8.1 Au–Au (3.51 Å) and 8.1 Sm–In (3.51 Å) bonds per nm², for the two new faces together.", "The slab's two sides differ, so its energy and stress are their means, and any pair of numbers is in the order of the terminations.", "The slab is bare and stoichiometric. A learned potential (PET-OMat) chose its cut and starting positions, from which r²SCAN relaxed it, with its middle held. A reconstruction may have been missed, and no other thickness was tried.", "The values leave out spin–orbit coupling.", "The remaining notes are on the crystal's structure and ground state.", "Sm is calculated as trivalent, with its 4f electrons held in the core, so their moment and levels are left out. Its PAW file is pslibrary's, regenerated with an added f projector that was set by agreement with VASP.", "The ground state's values with spin–orbit coupling are our DFT code's without it, plus the changes that VASP finds in r²SCAN, since our DFT code can't add it with our PAW files that hold 4f electrons in the core."], "structure": {"cell": {"a": 7.026}, "sites": [["Sm", "4a", 0, 0, 0], ["Au", "8c", 0.25, 0.25, 0.25], ["In", "4b", 0.5, 0.5, 0.5]], "relaxed_in": "r²SCAN", "starting_structure": "a measured one from the Crystallography Open Database", "slab": {"atoms": 16, "thickness_A": 14.1, "surface_cell": {"a": 4.97, "b": 4.97, "gamma": 90.0}}}, "values": {"mean_surface_energy_J_per_m2": 1.16, "work_function_eV": [3.39, 4.59], "mean_tensile_surface_stress_averaged_over_directions_N_per_m": 1.2, "outer_atoms_move_out_from_slab_middle_A": [{"Sm": -0.04, "In": -0.01}, {"Au": -0.12}]}, "ground_state": {"method": "r²SCAN", "program": "our DFT code", "energy_above_hull_meV_per_atom": 0, "magnetic_order_without_4f_moments": "none"}, "notes_on_the_results": {"notes": ["Another cut of this face gives 1.17 J/m²."]}, "run_times": {"this_property": ["The learned potential PET-OMat, first guess at the structure, which DFT may not use (4 atoms): 6 s on 4 vCPUs (AMD EPYC).", "The learned potential PET-OMat, screening and relaxations of candidate slabs, 3 runs (at most 112 atoms): from 25 s (1 face) to 1.8 min (8 faces) on 16 vCPUs (AMD EPYC), summing to 2.7 min.", "Our DFT code, r²SCAN relaxation in a fixed cell, 5 runs (cell with vacuum): from 21 s (16 atoms, 64 k-points, 4 steps) to 1.8 min (32 atoms, 40 k-points, 7 steps) on 16 vCPUs (Intel Xeon), summing to 3.7 min.", "Our DFT code, r²SCAN single point, 5 runs: from 27 s (16 atoms, 121 k-points, cell with vacuum) to 69 s (32 atoms, 77 k-points, cell with vacuum) on 16 vCPUs, summing to 3.4 min.", "Our DFT code, r²SCAN single point, 4 runs: from 53 s (4 atoms, 1,936 k-points) to 1.9 min (4 atoms, 2,376 k-points) on 4 vCPUs (Intel Xeon), summing to 5.7 min.", "Together these used 3.0 vCPU-hours.", "These runs were for 5 cuts of its faces together."]}}